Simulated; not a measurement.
{"formula": "Bi2Ga4O9", "space_group": "Pbam", "property": "electronic permittivity and Born charges", "method": {"name": "HSE06 perturbation theory, with the ions held, on the structure from r²SCAN", "program": "dft", "known_error": "In our tests of HSE06 on 19 crystals without moments, the electronic permittivity was typically 2% from the measured one, and at worst 35% too low."}, "notes": ["The indices and the reflectance, at normal incidence, hold well below the gap and above the vibrations, and the polarisability is by Clausius and Mossotti's relation. A single permittivity is a mean over directions, and the single index and the reflectance follow from the mean electronic permittivity. The principal indices are listed lowest first, and the birefringence is their spread.", "Tensors have x along a and y in the plane of a and b, and a Born tensor is that of the atom at its site's listed position, with a row for each direction of the field. An element's sites are numbered in the structure's order.", "The values leave out spin–orbit coupling.", "The remaining notes are on the crystal's structure and ground state.", "With spin–orbit coupling a gap in r²SCAN is usually too narrow, so it needn't be nearer the real one than the gap without."], "caution": "Some of these results are doubtful; see the notes after them.", "structure": {"cell": {"a": 7.965, "b": 8.309, "c": 5.906}, "sites": [["Bi", "4g", 0.1748, 0.3297, 0], ["Ga", "4e", 0, 0, 0.2582], ["Ga", "4h", 0.1493, 0.6632, 0.5], ["O", "2d", 0, 0.5, 0.5], ["O", "4g", 0.1473, 0.0685, 0], ["O", "4h", 0.1321, 0.0927, 0.5], ["O", "8i", 0.1301, 0.7929, 0.2433]], "relaxed_in": "r²SCAN", "starting_structure": "a measured one from the Crystallography Open Database"}, "values": {"electronic_permittivity": 4.09, "refractive_index": 2.02, "principal_refractive_indices": [1.99, 2.021, 2.052], "birefringence": 0.062, "reflectance_below_the_gap": 0.114, "electronic_polarisability_Å3_per_formula_unit": 23.7, "electronic_permittivity_tensor": [[4.08, 0, 0], [0, 4.21, 0], [0, 0, 3.96]], "born_charges_e": [{"site": "Bi", "mean": 3.98, "tensor": [[4.06, 0.9, 0], [1.09, 4.63, 0], [0, 0, 3.24]]}, {"site": "Ga1", "mean": 3.25, "tensor": [[3.18, -0.26, 0], [-0.06, 3.1, 0], [0, 0, 3.46]]}, {"site": "Ga2", "mean": 3.09, "tensor": [[2.95, 0.19, 0], [0, 3.07, 0], [0, 0, 3.27]]}, {"site": "O1", "mean": -2.24, "tensor": [[-2.33, -0.89, 0], [-0.74, -2.46, 0], [0, 0, -1.91]]}, {"site": "O2", "mean": -2.54, "tensor": [[-1.97, -0.19, 0], [0.42, -3.87, 0], [0, 0, -1.77]]}, {"site": "O3", "mean": -2.14, "tensor": [[-2.48, -0.4, 0], [-0.49, -1.66, 0], [0, 0, -2.3]]}, {"site": "O4", "mean": -2.26, "tensor": [[-2.29, 0.03, 0.43], [0.22, -2.02, 0.42], [0.63, 0.44, -2.47]]}]}, "measured": ["The measured refractive index is 2.113, for light polarised along a, for 580 nm light, by the prism method, on a single crystal (Ottinger et al., Acta Crystallographica Section A, 2010). In this crystal's measurements the axes have been renamed where needed, so that a, b and c should be those of about 7.93, 8.30 and 5.90 Å. The papers and the calculated cell may name them otherwise.", "The measured refractive index is 2.172, for light polarised along b, for 580 nm light, by the prism method, on a single crystal (Ottinger et al., Acta Crystallographica Section A, 2010). In this crystal's measurements the axes have been renamed where needed, so that a, b and c should be those of about 7.93, 8.30 and 5.90 Å. The papers and the calculated cell may name them otherwise.", "The measured refractive index is 2.089, for light polarised along c, for 580 nm light, by the prism method, on a single crystal (Ottinger et al., Acta Crystallographica Section A, 2010). In this crystal's measurements the axes have been renamed where needed, so that a, b and c should be those of about 7.93, 8.30 and 5.90 Å. The papers and the calculated cell may name them otherwise.", "An index that is measured with visible or near-infrared light lies above its long-wavelength limit, and the more so the nearer the light is to the gap."], "ground_state": {"method": "r²SCAN", "program": "dft", "energy_above_hull_meV_per_atom": 0, "magnetic_order": "none"}, "notes_on_the_results": {"notes": ["The field's k-mesh was a little too coarse. So the response is corrected by two thirds of the change that r²SCAN shows from that mesh to a converged one, since HSE06's electronic permittivity changed by about that share in our tests. Uncorrected, its mean is 4.03.", "The structure's stability wasn't tested in HSE06. In r²SCAN a vibration at Γ is imaginary, at 39i cm⁻¹.", "The remaining notes are on the crystal's structure and ground state.", "The ground state's band edges weren't searched for again with spin–orbit coupling, so its gap with that may be too wide.", "Without spin–orbit coupling, a wide gap in r²SCAN of an oxide of Bi is typically within about 10% of the measured edge of absorption."]}, "run_times": {"this_property": ["HSE06 single point (30 atoms, 8 k-points): 41 s on 16 vCPUs (AMD EPYC).", "HSE06 DFPT permittivity and Born charges with their ground state (30 atoms, 8 k-points): 16 min on 16 vCPUs (Intel Xeon).", "r²SCAN DFPT permittivity and Born charges with their ground state, 2 runs (30 atoms): 1.7 min (8 k-points) and 3.2 min (24 k-points, 96-point k-mesh for the field's response in a reduced basis) on 16 vCPUs.", "Together these used 5.8 vCPU-hours."]}}